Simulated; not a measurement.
{"formula": "Pb3Zn3(TeO6)(PO4)2", "space_group": "P321", "property": "elastic stiffness", "method": {"name": "r²SCAN, from the stresses under strains of about 1% with the atoms relaxed, at 0 K", "program": "dft", "known_error": "In our tests of r²SCAN on semiconductors and insulators without moments, the bulk modulus was typically 6% from the measured one (167 crystals), and the shear modulus 4%, mostly too high (57)."}, "notes": ["The constants are the independent ones, in Voigt's notation, with x along a and y in the plane of a and b.", "The first three moduli are a polycrystal's, as Hill's means of Reuss's and Voigt's bounds, and they give the sound speeds and the Debye temperature. The hydrostatic bulk modulus is a single crystal's, in the limit of zero pressure. The minimum conductivity is Cahill's estimate of what vibrations alone would carry in the same solid fully disordered, at high temperature, and isn't the crystal's.", "An elastically stable crystal can still have unstable vibrations.", "The values leave out spin–orbit coupling.", "The remaining notes are on the crystal's structure and ground state.", "The gap in r²SCAN is typically 20 to 30% too narrow, by our tests.", "With spin–orbit coupling a gap in r²SCAN is usually too narrow, so it needn't be nearer the real one than the gap without."], "structure": {"cell": {"a": 8.402, "c": 5.195}, "sites": [["Pb", "3e", 0.4063, 0, 0], ["Zn", "3f", 0.7506, 0, 0.5], ["P", "2d", "1/3", "2/3", 0.4526], ["Te", "1a", 0, 0, 0], ["O", "2d", "1/3", "2/3", 0.7458], ["O", "6g", 0.0923, 0.2165, 0.7883], ["O", "6g", 0.2007, 0.7269, 0.3382]], "relaxed_in": "r²SCAN", "starting_structure": "a measured one from the Crystallography Open Database"}, "values": {"bulk_modulus_GPa": 86.1, "shear_modulus_GPa": 33.6, "young_modulus_GPa": 89.3, "poisson_ratio": 0.33, "elastically_stable": true, "elastic_constants_GPa": {"C11": 123, "C12": 57.3, "C13": 67.9, "C33": 148, "C44": 34.2, "C14": -1.9}, "density_g_per_cm3": 6.44, "hydrostatic_bulk_modulus_GPa": 85.4, "bulk_modulus_bounds_GPa": [85.4, 86.8], "shear_modulus_bounds_GPa": [33.5, 33.8], "universal_anisotropy_index": 0.05, "bulk_over_shear_modulus": 2.56, "young_moduli_along_x_y_z_GPa": [84.7, 84.7, 97.1], "linear_compressibilities_along_x_y_z_per_TPa": [4.57, 4.57, 2.56], "longitudinal_sound_speed_km_per_s": 4.51, "transverse_sound_speed_km_per_s": 2.29, "mean_sound_speed_km_per_s": 2.56, "debye_temperature_K": 318, "minimum_lattice_thermal_conductivity_W_per_m_K": 0.88}, "measured": ["Measured: density 6.469 g/cm³ (trigonal, X-ray density, X-ray diffraction).", "Measured: density 6.469 g/cm³ (trigonal, calculated from X-ray cell)."], "ground_state": {"method": "r²SCAN", "program": "dft", "energy_above_hull_meV_per_atom": 0, "magnetic_order": "none"}, "run_times": {"this_property": ["r²SCAN relaxation in a fixed cell for the elastic constants, 5 runs (23 atoms, 72 k-points): from 18 s (4 steps) to 51 s (7 steps) on 16 vCPUs (AMD EPYC), summing to 3.1 min."]}}